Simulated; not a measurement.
{"property": "core-level binding energies and their shifts (XPS)", "surface": "hydroxylated α-Al₂O₃(0001), with 15.3 bridging OH per nm²", "species": "benzotriazole (benzotriazole), adsorbed whole. No atom of it is within bonding distance of the surface. It donates 1 hydrogen bond and accepts 1 hydrogen bond.", "structure_from": "r²SCAN+rVV10 in our DFT code relaxed it, after a search with a learned potential. It's the lowest structure found in which the adsorbate stays whole, and its reactions, which may lead lower, weren't searched for. In that functional it lies at -1.02 eV from the clean slab and the free adsorbate.", "series": ["Core levels after adsorption of aromatic rings on hydroxylated α-Al₂O₃(0001), with 15.3 bridging OH per nm², changing the ring", "Core levels after adsorption of benzotriazole on hydroxylated crystalline oxides, changing the oxide", "Core levels after adsorption of benzotriazole on the metals, nitrides and oxides that meet in selective deposition, changing the surface", "Core levels after adsorption of benzotriazole on α-Al₂O₃(0001), changing how the surface is ended"], "slab": "The slab was cut from the bulk crystal, with 4 Al–O₃–Al layers, of which the lowest is held. Each outer Al was replaced by three H. Its back is bare and relaxed. Here its cell has 49 Al, 84 O, 26 H, 6 C and 3 N in all, on 1.37 nm², which makes 0.73 of the added species per nm².", "definition": "A binding energy is the energy that takes one electron out of that atom's core shell, with the other electrons relaxed and the nuclei held, as in the main line of an X-ray photoelectron spectrum (XPS). It counts from the clean face's vacuum level, with the substrate's own lines held where they are on the clean face, as spectra are aligned in practice. A measured spectrum counts from the sample's Fermi level, and so lies several eV lower, so it's the distances between the lines here, the substrate's included, that compare with one. A shift is this line less the other, so that a positive one is a higher binding energy. Its initial-state part is the change in the depth of the shell's Kohn–Sham level without a hole, and its final-state part is the rest, which is negative where the hole is better screened. Satellites, multiplets and vibrations are left out.", "method": "Plane-wave PAW DFT in VASP 6.6.1, in r²SCAN, HSE06 and PBEsol, all on that one structure, with a cutoff of 450 eV, real-space projectors, Gaussian smearing of 0.05 eV, the Γ point, and the Coulomb kernel cut off across the vacuum. The PAW files are Al_GW, O, H, C and N_GW. Each energy is the difference of two self-consistent total energies, with and without the hole (ΔSCF). The hole is spherical and has no spin, and the rest of the core is frozen. The runs have no spin. The electron leaves the slab. Our own classical correction turns the thin slab, with a hole in every cell, into a thick solid with one hole. It treats the hole as a charge in a layered dielectric (after Komsa and Pasquarello, Phys. Rev. Lett. 110, 095505, 2013), whose permittivity is the slab's own answer to a field in r²SCAN. With a hole the bands' fillings are held, with few or no empty bands, so VASP's warnings of too few bands and of their order are expected. The energy is minimised until a step gains under 3 meV, or for at most 16 steps (twice, if those still gain over 30), in PBEsol from the ground state's orbitals, and then in each other functional from the last one's. That aims at the state which grows out of the ground state, though where the hole pulls an empty level down, electrons can drift into it. Charges are Bader's, from critic2, and count the hole's own. They're only a rough guide to a shift, since a hole makes its atom's basin swell, and the border between two atoms of one element moves easily. So a species' gain of Bader electrons overstates what the hole draws from the slab, most of all where its atom is bonded to the surface. A bond here is a distance within about 0.4 Å of the sum of two covalent radii.", "scale": "The calculation gives only differences, so each functional is made to match one measured line of each element, which no shift depends on: N 1s at 405.52 eV in NH3 gas (as given by Jana and Herbert, 2023); C 1s at 290.84 eV in CH4 gas (as given by Wang and Chong, 2025); Al 2p3/2 at 72.7 eV from the Fermi level in aluminium (as given by Preobrajenski et al., 2021), with HSE06 made to match r²SCAN on AlCl3 gas instead; O 1s at 539.9 eV in H2O gas (as given by Ozaki et al., 2016). ", "known_errors": "Our lab check was on OH, water and small molecules on oxides, half of them on TiO₂. r²SCAN missed 14 measured shifts between two lines of one element in one sample by 0.30 eV on average, or 11% of their mean size (HSE06 by 0.31 eV and PBEsol by 0.29 eV), and by 1.1 at most, and had the right sign in 14 of the 14 of 0.2 eV or more. It missed 4 distances between lines of unlike elements by 0.34 eV on average, or 0.16% (HSE06 by 0.26 eV and PBEsol by 0.53 eV), and by 0.5 at most. That met our own marks. It had no case like this one, with such a species on this sort of substrate, so these values' errors may be larger. The scale of Al is set in a metallic crystal, and carries over to other materials less well. On such scales r²SCAN's binding energies of gases were off from measurements by -0.1 to +0.1 eV for Sn, -1.2 to -0.3 eV for Ti, -1.1 to -0.3 eV for Cr, +0.3 to +0.4 eV for Fe and +0.2 to +0.9 eV for Co (at most 0.3%), and no other element was tested. A distance between such a line and another element's has that error too, and shifts between like compounds should be surer. On the molecules by which we chose the PAW files, r²SCAN's shifts differed on average from those of all-electron PySCF, whose whole core relaxes, by 0.04 eV for N (1%; 8 molecules; 0.02 eV in the final-state part alone), 0.05 eV for C (1%; 10 molecules; 0.03 eV in the final-state part alone), 0.15 eV for Al (6%; 6 molecules; 0.09 eV in the final-state part alone) and 0.03 eV for O (2%; 8 molecules; 0.05 eV in the final-state part alone). In tests on a few insulators and semiconductors, a line moved by 0.03 eV on average and 0.16 at most with the holes twice as far apart, at the same coverage (21 holes, in PBEsol); by 0.03 eV on average and 0.10 at most with a thicker slab (9 holes, in PBEsol); by 0.01 eV on average and 0.08 at most with a finer k-mesh (15 holes, in PBEsol); by 0.03 eV on average and 0.13 at most with a cutoff of 600 eV and exact projectors (9 holes, in r²SCAN). Between our thin slabs of one compound, the distance of the substrate's own lines from each other varies by up to about 0.4 eV (0.7 in SrTiO₃). No shift of a surface species from a free molecule was checked against measurements, and such a one also has the error of the face's vacuum level. The lines are for this coverage, and include the field of the species in the other cells. In three PBEsol tests outside metals, a quarter of the coverage moved a line by 0.14 to 0.37 eV, or 14 to 27% of the species' change to the vacuum level. A line also depends on its structure: bonds 0.02 Å shorter moved one molecule's Hf 4f by 0.22 eV.", "substrate": {"about": "Its own lines are of a hole on one atom near the clean slab's middle, which is only 4 Å under its outermost atoms, moved by their initial-state shifts to the mean of that element's atoms there.", "binding_energy_eV": {"Al 2p3/2": {"r²SCAN": 77.52, "HSE06": 77.42, "PBEsol": 77.28}, "O 1s": {"r²SCAN": 534.24, "HSE06": 534.16, "PBEsol": 534.34}}, "standard_deviation_of_those_atoms'_levels_in_r²SCAN_eV": {"Al": 0.13, "O": 0.04}, "electronic_permittivity_in_the_slab's_middle_in_r²SCAN": 3.1, "change_of_the_vacuum_level_from_the_clean_face's_in_r²SCAN_eV": 0.35}, "lines": [{"line": "N 1s", "atom": "N1", "which_is": "N in benzotriazole (which has no bond to the surface), bonded to H, N and C", "atoms_like_it_with_itself": 1, "bond_lengths_ang": {"H": [1.03], "N": [1.35], "C": [1.36]}, "hydrogen_bonds": ["donated to O, 1.89 Å from the H"], "height_over_the_clean_face's_outermost_heavy_atom_ang": 2.5, "binding_energy_eV": {"r²SCAN": 405.15, "HSE06": 405.21, "PBEsol": 405.18}, "shifts": [{"from": "free benzotriazole's N bonded to H, C and N", "eV": {"r²SCAN": -1.77, "HSE06": -1.76, "PBEsol": -1.8}, "initial-state_part_in_r²SCAN_eV": -0.8, "final-state_part_in_r²SCAN_eV": -0.97}], "in_r²SCAN": {"bader_charge_without_and_with_the_hole_e": [-0.87, -0.95], "species'_gain_of_bader_electrons_with_the_hole": 0.1, "correction_for_the_hole's_images_already_included_eV": 2.57}}, {"line": "C 1s", "atom": "C2", "which_is": "C in benzotriazole (which has no bond to the surface), bonded to N and 2 C", "atoms_like_it_with_itself": 1, "bond_lengths_ang": {"N": [1.37], "C": [1.4, 1.41]}, "height_over_the_clean_face's_outermost_heavy_atom_ang": 3.1, "binding_energy_eV": {"r²SCAN": 290.05, "HSE06": 290.12, "PBEsol": 290.13}, "shifts": [{"from": "free benzotriazole's C bonded to N and 2 C (the one at 291.17 eV in r²SCAN, 1.38, 1.40 and 1.41 Å from its heavy neighbours)", "eV": {"r²SCAN": -1.12, "HSE06": -1.12, "PBEsol": -1.15}, "initial-state_part_in_r²SCAN_eV": -0.28, "final-state_part_in_r²SCAN_eV": -0.84}], "in_r²SCAN": {"bader_charge_without_and_with_the_hole_e": [0.39, -0.84], "species'_gain_of_bader_electrons_with_the_hole": 0.09, "correction_for_the_hole's_images_already_included_eV": 2.63}}, {"line": "C 1s", "atom": "C3", "which_is": "C in benzotriazole (which has no bond to the surface), bonded to N and 2 C", "atoms_like_it_with_itself": 1, "bond_lengths_ang": {"N": [1.36], "C": [1.4, 1.41]}, "height_over_the_clean_face's_outermost_heavy_atom_ang": 2.8, "binding_energy_eV": {"r²SCAN": 290.46, "HSE06": 290.54, "PBEsol": 290.51}, "shifts": [{"from": "free benzotriazole's C bonded to N and 2 C (the one at 291.79 eV in r²SCAN, 1.36, 1.39 and 1.41 Å from its heavy neighbours)", "eV": {"r²SCAN": -1.33, "HSE06": -1.34, "PBEsol": -1.36}, "initial-state_part_in_r²SCAN_eV": -0.48, "final-state_part_in_r²SCAN_eV": -0.85}], "in_r²SCAN": {"bader_charge_without_and_with_the_hole_e": [0.35, -0.8], "species'_gain_of_bader_electrons_with_the_hole": 0.09, "correction_for_the_hole's_images_already_included_eV": 2.61}}, {"line": "N 1s", "atom": "N4", "which_is": "N in benzotriazole (which has no bond to the surface), bonded to 2 N", "atoms_like_it_with_itself": 1, "bond_lengths_ang": {"N": [1.29, 1.35]}, "hydrogen_bonds": ["accepted from O, 2.07 Å from the H"], "height_over_the_clean_face's_outermost_heavy_atom_ang": 2.5, "binding_energy_eV": {"r²SCAN": 404.9, "HSE06": 405.04, "PBEsol": 404.95}, "shifts": [{"from": "free benzotriazole's N bonded to 2 N", "eV": {"r²SCAN": -1.26, "HSE06": -1.26, "PBEsol": -1.28}, "initial-state_part_in_r²SCAN_eV": -0.32, "final-state_part_in_r²SCAN_eV": -0.94}], "in_r²SCAN": {"bader_charge_without_and_with_the_hole_e": [-0.08, -0.36], "species'_gain_of_bader_electrons_with_the_hole": 0.1, "correction_for_the_hole's_images_already_included_eV": 2.6}}, {"line": "N 1s", "atom": "N5", "which_is": "N in benzotriazole (which has no bond to the surface), bonded to N and C", "atoms_like_it_with_itself": 1, "bond_lengths_ang": {"N": [1.29], "C": [1.37]}, "height_over_the_clean_face's_outermost_heavy_atom_ang": 2.9, "binding_energy_eV": {"r²SCAN": 404.0, "HSE06": 404.12, "PBEsol": 404.05}, "shifts": [{"from": "free benzotriazole's N bonded to N and C", "eV": {"r²SCAN": -1.18, "HSE06": -1.19, "PBEsol": -1.21}, "initial-state_part_in_r²SCAN_eV": -0.26, "final-state_part_in_r²SCAN_eV": -0.92}], "in_r²SCAN": {"bader_charge_without_and_with_the_hole_e": [-0.61, -0.72], "species'_gain_of_bader_electrons_with_the_hole": 0.1, "correction_for_the_hole's_images_already_included_eV": 2.6}}, {"line": "C 1s", "atom": "C6", "which_is": "C in benzotriazole (which has no bond to the surface), bonded to H and 2 C", "atoms_like_it_with_itself": 4, "bond_lengths_ang": {"H": [1.08], "C": [1.38, 1.4]}, "height_over_the_clean_face's_outermost_heavy_atom_ang": 3.5, "binding_energy_eV": {"r²SCAN": 289.53, "HSE06": 289.58, "PBEsol": 289.58}, "shifts": [{"from": "free benzotriazole's C bonded to H and 2 C (the mean of 4 such atoms, at 290.61 eV in r²SCAN, which lie from 290.48 to 290.77)", "eV": {"r²SCAN": -1.08, "HSE06": -1.07, "PBEsol": -1.11}, "initial-state_part_in_r²SCAN_eV": -0.29, "final-state_part_in_r²SCAN_eV": -0.79}], "in_r²SCAN": {"bader_charge_without_and_with_the_hole_e": [0.06, -1.24], "species'_gain_of_bader_electrons_with_the_hole": 0.08, "range_of_the_like_atoms'_initial-state_shifts_from_this_one_eV": [-0.09, 0.1], "correction_for_the_hole's_images_already_included_eV": 2.65}}], "agreement_of_the_functionals": {"shifts_whose_sign_they_agree_on": 6, "shifts_whose_sign_they_disagree_on": 0, "their_mean_span": "0.03 eV, or 2% of the shifts' mean size"}, "structure": {"about": "In Å, with z along the outward normal. The atoms with lines are numbered, and the rest of the species and the slab's nearest atoms follow.", "cell_ang": [[12.576, 0.0, 0.0], [-6.288, 10.891, 0.0], [0.0, 0.0, 21.0]], "atoms": ["N1 0.00 0.00 0.00", "C2 -1.48 1.45 0.68", "C3 -0.12 1.31 0.36", "N4 -1.21 -0.59 0.05", "N5 -2.10 0.24 0.47", "C6 -2.00 2.68 1.09", "C -1.12 3.74 1.15", "C 0.25 3.59 0.84", "C 0.78 2.38 0.44", "H -1.48 4.72 1.45", "H 0.90 4.45 0.91", "H 1.82 2.28 0.18", "H 0.66 -0.41 -0.68", "H -3.05 2.79 1.33", "O 1.03 -1.02 -2.42", "H -1.51 -1.85 -1.57", "H 1.45 -1.88 -2.32", "H 2.34 0.96 -1.71", "H -3.28 0.53 -1.60", "H 0.25 3.69 -1.60", "H -2.25 2.62 -1.63", "O -0.93 0.87 -2.52", "H -0.19 1.50 -2.49", "O 1.94 1.35 -2.49", "O -1.66 -1.79 -2.52", "H 1.37 5.71 -1.64", "Al -0.52 -0.67 -3.38", "O 2.64 3.99 -2.45", "O 0.09 3.54 -2.54", "O -3.48 0.42 -2.53", "Al 2.18 -0.12 -3.71", "H 0.74 -3.40 -2.35", "O 3.57 -0.67 -2.48", "H 4.78 2.21 -1.62"]}, "run_times": ["the ground state of a slab in VASP, in PBEsol and then r²SCAN and then HSE06, with its answer to a field (168 atoms): 2,323 s on 16 vCPUs (AMD EPYC).", "a core hole of a slab in VASP, in PBEsol and then r²SCAN and then HSE06, 6 runs (168 atoms): 990 to 2,092 s each on 16 vCPUs (AMD EPYC, Intel Xeon)."]}